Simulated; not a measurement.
{"formula": "Pd3Cu3Au2", "space_group": "Pmmm", "property": "plasma frequency and Fermi velocity", "method": {"name": "r²SCAN", "program": "The DFT code and BoltzTraP2 26.3.1", "known_error": "In our tests on 28 metals, its plasma frequencies missed the measured ones by 13% in the median and were mostly too high, most of all in the magnets Fe and FeSn, at 1.7 and 2.6 times the measured."}, "notes": ["BoltzTraP2 interpolated the bands from 2028 irreducible k-points. The sums over the Fermi surface are at 300 K, without spin–orbit coupling. The plasma frequency is Drude's, unscreened. All electrons are taken to have one mean free path λ, which isn't calculated. Correlations that make electrons heavier are left out."], "values": {"plasma_frequency_eV": 6.1, "rms_fermi_velocity_1e5_m_per_s": 7.63, "resistivity_times_mean_free_path_1e-16_ohm_m2": 10.7, "lowest_plasma_frequency_eV": 5.96, "highest_plasma_frequency_eV": 6.3, "resistivity_times_mean_free_path_along_best_axis_1e-16_ohm_m2": 10.3, "resistivity_times_mean_free_path_along_worst_axis_1e-16_ohm_m2": 11.1}, "structure": {"cell": {"a": 3.724, "b": 3.948, "c": 7.814}, "sites": [["Pd", "1a", 0, 0, 0], ["Pd", "1c", 0, 0, 0.5], ["Pd", "1f", 0.5, 0.5, 0], ["Cu", "1h", 0.5, 0.5, 0.5], ["Cu", "2s", 0.5, 0, 0.2511], ["Au", "2r", 0, 0.5, 0.258]], "relaxed_in": "r²SCAN", "starting_structure": "a calculated one from the Alexandria database"}, "ground_state": {"method": "r²SCAN", "program": "dft", "energy_above_hull_meV_per_atom": 28, "magnetic_order": "none"}, "notes_on_the_results": {"notes": ["The plasma frequency is 6.30 eV along c, 6.02 along a and 5.96 along b, with a root mean square of 6.10. On their own k-mesh, these sums have 0.35 states per eV and atom at the Fermi level.", "The resistivity times λ is 10.3 × 10⁻¹⁶ Ω m² along c, 10.7 along b and 11.1 along a, with a harmonic mean of 10.7."]}, "run_times": {"this_property": ["r²SCAN single point with band energies (8 atoms, 384 k-points, bands at 125 k-points): 24 s on 4 vCPUs (AMD EPYC).", "r²SCAN single point with band energies, 7 runs (8 atoms, 384 k-points): from 11 s (bands at 300 k-points) to 19 s (bands at 1,014 k-points) on 16 vCPUs (AMD EPYC), summing to 1.7 min.", "BoltzTraP2, band interpolation and Boltzmann transport, 4 runs (8 atoms, 6 bands): from 14 s (300 irreducible k-points) to 29 s (2,028 irreducible k-points) on 4 vCPUs (Intel Xeon), summing to 76 s.", "Together these used 34 vCPU-minutes."]}}